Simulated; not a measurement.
{"formula": "Nb4Ni2N", "space_group": "Fd-3m", "property": "dilute substitutional solute", "of": {"solute": "Ga"}, "method": {"name": "r²SCAN supercell, relaxed in a fixed cell and corrected for its strain", "program": "dft", "known_error": "In pure non-magnetic metals, plain r²SCAN missed 22 measured heats of solution by 0.13 eV on average and up to 0.5, 32 changes of volume by 0.6 Å³ and up to 3.8, with transition metals' the worst, and 18 bindings with a vacancy by 0.07 eV and up to 0.2, and all three heats at saturation were 0.3 to 0.7 eV too high; no compound was checked."}, "notes": ["One atom of Ga took the place of one of Ni or Nb or N in a supercell of 56 atoms that repeats every 8.2 Å, and the atoms were relaxed in the fixed cell. Each of four unlike sites was calculated.", "An element's sites are numbered in the order in which the structure lists them."], "values": {"replaces": "Ni", "heat_of_solution_from_its_element_eV": -1.21, "chemical_potential_of_the_replaced_atom_for_that_heat_from_its_element_eV": -0.68, "heat_of_solution_at_saturation_eV": -0.23, "change_of_volume_Å3_per_solute_atom": 2.7}, "structure": {"origin_choice": 2, "cell": {"a": 11.586}, "sites": [["Nb", "16c", 0, 0, 0], ["Nb", "48f", 0.4423, 0.125, 0.125], ["Ni", "32e", 0.2042, 0.2042, 0.2042], ["N", "16d", 0.5, 0.5, 0.5]], "relaxed_in": "r²SCAN", "starting_structure": "a calculated one from the Materials Cloud three-dimensional crystals database, as copied in the data set Massive Atomic Diversity"}, "ground_state": {"method": "r²SCAN", "program": "dft", "energy_above_hull_meV_per_atom": 0, "magnetic_order": "none"}, "notes_on_the_results": {"notes": ["Its heat of solution on Ni is −1.21 eV, counted from α-Ga (space group Cmce), so dissolving it gives off heat. That is for the growth of the host that favours the solute most, with a chemical potential, counted from the element at 0 K, of −0.68 eV for Ni, in equilibrium with elemental Nb and solid Nb₂N from the Materials Project. The heat would be −0.45 eV on Nb1, 1.17 eV on Nb2 and 3.55 eV on N, in the growth that favours each. So those differences needn't be site preferences. The Ga prefers the site of Ni to that of Nb1 by 1.22 eV where the host is grown poorest in Ni, the site of Ni to that of Nb1 by 0.30 eV where it is poorest in Nb, and the site of Ni to that of Nb1 by 1.04 eV where it is poorest in N. At saturation the heat on Ni is −0.23 eV, with chemical potentials, counted from the elements at 0 K, of −0.63 eV for Ga and −0.34 eV for Ni, in equilibrium with solid Nb₂N from the Materials Project, solid NbNiGa from Alexandria and solid Nb₁₀Ga₆N (structure by analogy). That heat depends on how stable solid NbNiGa and solid Nb₁₀Ga₆N really are, for which only a predicted structure was used. With little or no cost even then, it may dissolve far beyond the dilute limit, or form a compound that isn't listed.", "With the Ga on Ni, relaxing moves the nearest atoms: 6 Nb by 0.07 Å outwards on average; 3 Ni by 0.02 Å inwards. The Ga ends 0.14 Å off the site, and as nearest neighbours has 9 Nb at 2.62 to 2.98 Å and 3 Ni at 2.69 Å. By the cell's stress and the host's bulk modulus, each atom of Ga would swell the crystal by 2.7 Å³, or 20% of a mean atom's volume. This state has no moments, and no run started with one on the solute.", "On Nb1 the Ga would change the volume by −4.1 Å³, and has 6 Ni at 2.42 Å. On Nb2 it would change the volume by −1.7 Å³, and has 2 N at 2.34 Å and 2 Ni at 2.67 Å. On N it would change the volume by +17.1 Å³, and has 6 Nb at 2.41 Å.", "No site between the atoms was calculated. Each cell was relaxed again after the Ga had been pushed 0.3 Å off its place, so that no symmetry could hold it. That gained no more than 0.02 eV. A lower form may still have been missed. Zero-point motion and the entropy of vibrations are left out."]}, "run_times": {"this_property": ["Choice of a supercell: 2 s on 16 vCPUs (Intel Xeon).", "r²SCAN single point, 11 runs: from 42 s (56 atoms, 25 k-points, spin-polarised) to 3.8 min (28 atoms, 392 k-points) on 16 vCPUs, summing to 24 min.", "r²SCAN relaxation in a fixed cell, 12 runs (56 atoms, 25 k-points): from 16 s (4 steps) to 2.0 min (5 steps) on 16 vCPUs, summing to 10 min.", "Together these used 9.2 vCPU-hours.", "Its runs, timed or not, include those on the perfect crystal, but not any shared ones behind its elements' energies and its competing phases."]}}